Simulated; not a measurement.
{"formula": "CuHgPu2O8", "space_group": "Pm", "property": "refractive index and optical absorption", "method": {"name": "r²SCAN by independent particles, moved to HSE06's gap, without excitons, local fields, phonons or spin–orbit coupling", "program": "dft", "known_error": "We have no test on magnets, and in our tests on 54 other crystals with direct gaps over 1.2 eV, it missed the refractive index measured below the gap by 3% on average."}, "notes": ["Spin–orbit coupling, which is left out, splits a partly filled f shell, and may change the gap and this spectrum markedly.", "The onsets share the error of HSE06's gap. We have no test on such magnets, and in our tests on four magnetic dioxides of actinides HSE06 missed the measured gap by 0.3 eV on average.", "The remaining notes are on the crystal's structure and ground state.", "r²SCAN binds monovalent Cu in oxides too weakly against divalent Cu and the metal, by about 0.1 eV for each Cu atom in our test against measurement. So it makes Cu₂O unstable against CuO and Cu, though the real one is stable.", "A partly filled 5f shell has several states in r²SCAN, and a calculation can end in one that is up to 0.1 eV per atom above the lowest, with another gap and another ranking of the magnetic orders. An order of the 5f electrons can distort a crystal far more here than it really does: in our tests it strained a cubic one by 3.5%.", "r²SCAN puts the filled 5f levels of plutonium too high and the empty ones too low, so the real gap may be much wider than r²SCAN's, as it was by 1.5 to 2 eV in our tests of three dioxides.", "r²SCAN can choose the wrong magnetic order, or give one to a crystal that really has none."], "caution": "Some of these results are doubtful; see the notes after them.", "structure": {"cell": {"a": 4.693, "b": 7.255, "c": 4.754, "beta": 93.37}, "sites": [["Cu", "1a", 0, 0, 0], ["Hg", "1b", 0.0068, 0.5, 0.9921], ["Pu", "2c", 0.506, 0.2393, 0.4918], ["O", "1a", 0.3103, 0, 0.2677], ["O", "1a", 0.7033, 0, 0.716], ["O", "1b", 0.3331, 0.5, 0.2867], ["O", "1b", 0.6821, 0.5, 0.696], ["O", "2c", 0.2285, 0.2267, 0.7474], ["O", "2c", 0.7852, 0.2259, 0.2356]], "relaxed_in": "r²SCAN", "starting_structure": "a calculated one from the Alexandria database"}, "values": {"refractive_index_at_long_wavelengths": 2.49, "electronic_permittivity": 6.19, "refractive_index_at_589_nm": 2.84, "refractive_index_at_589_nm_by_polarisation": {"at 46° from a": 2.45, "at 43° from c": 2.77, "along b": 3.24}, "birefringence_at_long_wavelengths": 0.379, "birefringence_at_589_nm": 0.79, "abbe_number": null, "onset_of_direct_absorption_at_1_per_μm_eV": 2.41, "onset_above_band_gap_eV": 0.0, "onset_of_direct_absorption_at_10_per_μm_eV": 2.61, "direct_absorption_at_589_nm_per_μm": 0, "efficiency_of_an_ideal_solar_cell_0.5_μm_thick_by_direct_absorption_percent": 14.2}, "ground_state": {"method": "r²SCAN", "program": "dft", "energy_above_hull_meV_per_atom": 81, "magnetic_order": "antiferromagnetic"}, "notes_on_the_results": {"notes": ["Every transition is moved up by 1.68 eV, which makes the least direct gap 2.41 eV, as in HSE06. That is also its band gap.", "The transition across r²SCAN's least direct gap is weak: its Kane energy 2|p|²/m is 0.01 eV, as a mean over polarisations. No transition at that point up to 3.0 eV higher has a mean Kane energy of 1 eV.", "Some polarisation reaches 1 per μm at 2.41 eV, and at 2.65 eV all of them do, a spread of 0.24 eV. The first polarisation lies along b and the last at 38° from a, 90° apart.", "Up to 9 eV, the mean ε₂, smoothed by 0.1 eV, has peaks of 8.3 at 2.7 eV, 4.0 at 3.9 eV, 5.8 at 6.2 eV and 5.3 at 6.9 eV.", "The mean index rises by 0.7967 from 656 to 486 nm, for an Abbe number of 2.3, which doesn't count, since the crystal absorbs at or near those wavelengths.", "Sunlight (AM1.5G) offers 7.4 mA/cm² above the band gap of 2.41 eV, of which a film 500 nm thick on a mirror, with no reflection at its front, absorbs 7.3. With only the radiative loss of a perfect absorber with that gap, a film's efficiency would be 14.2%. That is as uncertain as the absorption near the edge.", "The shift exceeds the gap that it corrects, so the strength of the absorption near the edge is uncertain. Where that absorption is strong, the index is uncertain too, even at long wavelengths. In a magnet one shift for all transitions is crude, and those within an ion's own shell, which colour many such crystals, are missing. With Pu, spin–orbit coupling could lower the edge by anything from almost nothing to about 1.2 eV, and no value from this spectrum is corrected for that. If p, d or f levels of Hg and Pu form a band edge, spin–orbit coupling mixes them, which can brighten a weak or forbidden transition, though not one that parity forbids, and can shrink the spread between polarisations. r²SCAN misplaces the f levels of Pu, so the transitions from or to them are unreliable.", "The remaining notes are on the crystal's structure and ground state.", "The crystal's relaxation began in space group Cmmm with 12 atoms in the primitive cell, and didn't keep that symmetry.", "The ground state's moments on plutonium are the spins alone, without the orbital moments that spin–orbit coupling brings. The real moments on plutonium, and their order, may be quite different, or they may vanish."]}, "run_times": {"this_property": ["HSE06 single point with band energies, 2 runs (24 atoms, 30 k-points, bands at 9 k-points, spin-polarised): 16 to 18 min each on 16 vCPUs (Intel Xeon).", "PBEsol+U single point, 2 runs (24 atoms, 12 k-points, spin-polarised): 43 s to 5.1 min each on 4 vCPUs (Intel Xeon).", "PBEsol+U search for the lowest filling of the orbitals (24 atoms, 12 k-points, spin-polarised, light settings): 12 min on 4 vCPUs (Intel Xeon).", "r²SCAN single point with independent-particle optics, 2 runs (24 atoms, 128 k-points, spin-polarised): 2.4 min (1 k-point for the optics, 79 empty bands) and 53 min (119 empty bands, k·p interpolation between the k-points) on 16 vCPUs (Intel Xeon).", "Together these used 25 vCPU-hours."]}}